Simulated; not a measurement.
{"material": "amorphous SiO₂/largely crystalline HfO₂ with an oxide layer of 75% Ti and 25% V", "family": "dipole layers between amorphous silica and largely crystalline hafnia", "design": {"dopant": "V", "codopant": "Ti", "share": 75}, "added_cations_1e14_per_cm2": {"Ti": 5.44, "V": 1.81}, "method": "Learned potentials made this structure. NEP89 quenched the two films, and PET-MAD relaxed them, and then, with every mass set to 25 u, melted the middle of the stack at 5000 K, held it at 3200 K for 4.5 ps, cooled it to 1400 K in 9 ps and then to 100 K, and relaxed it. r²SCAN at 500 eV (PAW, Γ point, dipole correction) then relaxed it for up to 12 steps, towards 0.12 eV/Å. Atoms tagged 0 stayed where the potentials put them, and those tagged 2 moved as one body. The undoped stacks' and crystalline oxides' values were calculated beforehand in the DFT code, with the same PAW files. A threshold shift is the vacuum step of a blank, which is the same stack with a layer of HfO₂, less this stack's.", "check_against_measurements": "This method missed its check: for six elements, differences between mean shifts were 0.32 V off, where 0.25 was allowed and predicting no change gives 0.44. That supports a large change's direction, and not its size. The other quantities are unchecked. Measured with Ti alone, in other stacks: about +0.25 V for 1 nm of its oxide (Maeng et al., Applied Physics Letters 96, 082905, 2010). No measured shift was compared for V.", "limits": "There is no silicon channel, gate metal or fixed charge, and the layer was put at the interface by hand. The potentials have no explicit long-range electrostatics. PET-MAD's energies favour large dipoles more than r²SCAN's do, so it probably exaggerates differences between layers. The slab's free faces can set its gap. The melt's height is fixed by an assumed volume for each oxide, which the added thickness mostly repeats.", "note": "This is one small glass. Its step scatters from glass to glass by 0.6 to 1.2 V, depending on the layer, so only the mean of many is a prediction. A state's shares are as the DFT code divides it among the atoms, and another division would give other shares.", "zero_of_the_shifts": "The blank only adds HfO₂ to HfO₂, which should shift nothing, yet its vacuum step lies 0.26 ± 0.05 V from that of the stack with no layer, for an unknown cause. So the zero of these shifts is unsure by about that much, and those from the blank were mostly more negative than the measured ones. This layer's mean shift is negative from the blank and positive from the stack with no layer, so the calculation doesn't show which way it moves a threshold.", "threshold_shift_of_all_cells_V": {"mean": -0.18, "standard_error": 0.066, "cells": 126, "mean_from_the_stack_with_no_layer": 0.095}, "r2SCAN": {"vacuum_step_hafnia_less_silica_eV": -2.809, "slab_gap_eV": 2.09, "highest_filled_state_shares": {"O": 0.96, "Si": 0.02, "Hf": 0.0, "V": 0.0, "Ti": 0.01}, "lowest_empty_state_shares": {"O": 0.28, "Si": 0.0, "Hf": 0.03, "V": 0.69, "Ti": 0.01}, "threshold_shift_V": 1.514, "largest_force_left_eV_per_angstrom": 0.207, "dopants": {"Ti": {"effective_coordination_number": 4.14, "oxygen_bond_angstrom": 1.866, "share_of_its_oxygens_on_Si": 0.3, "share_of_its_oxygens_on_Hf": 0.48}, "V": {"effective_coordination_number": 3.63, "oxygen_bond_angstrom": 1.724, "share_of_its_oxygens_on_Si": 0.12, "share_of_its_oxygens_on_Hf": 0.62}}, "Si_O_Si_bridges": 43, "oxygens_on_one_Si": 10, "O_O_bonds": 0}, "structure_from_the_learned_potentials": {"cell_angstrom": [10.5, 10.5, 29.0], "elements": "O O Si O O O O Si O O O Si O O O Si O Si Si O O O O O O O Si O Si Si O O O Si O O Si O Si O Si O O O O Si O O Si O Si O O O O Si O O Si O O Si Si O O Si Si O Si Si O O O O Hf O O O O O O O O O Hf Hf O Hf Hf O O Hf O Hf O O O Hf O Hf Hf O O O O O O Hf Hf O O O Hf Hf O O Hf O Hf O O Hf O O O Hf O O O O Hf Hf O Hf O O O Hf O O O O Hf Hf O O V O O O O Ti O O V O Ti O O Ti O O Ti Ti O O O Ti O", "tags": "1000100110000110010010110010011010101111100110011111001110000100111100112212111222122212111221121121212122212211121212112222122111122211211121211111111111111111111111111", "positions_angstrom": [[6.446, 9.048, 9.782], [10.329, 9.98, 5.367], [3.38, 1.358, 6.07], [6.757, 5.049, 8.264], [0.446, 9.211, 10.003], [6.169, 8.656, 5.567], [4.841, 9.188, 7.749], [3.903, 9.18, 11.822], [4.907, 5.553, 12.688], [3.032, 5.545, 5.142], [8.821, 7.913, 5.443], [7.364, 7.682, 6.11], [7.902, 3.769, 6.295], [8.783, 7.788, 10.089], [3.279, 1.942, 10.304], [0.332, 0.782, 6.186], [10.494, 8.426, 7.476], [4.262, 2.042, 9.042], [10.331, 9.633, 8.565], [9.469, 2.91, 8.291], [9.055, 4.929, 10.049], [4.723, 3.605, 8.891], [5.087, 6.0, 10.129], [5.378, 0.864, 9.264], [10.488, 4.592, 6.587], [1.016, 7.548, 5.176], [10.056, 3.77, 9.554], [3.54, 8.05, 5.804], [9.413, 3.357, 6.731], [5.532, 6.579, 11.621], [0.012, 4.58, 15.394], [0.295, 0.471, 7.789], [10.45, 2.742, 10.736], [10.304, 8.426, 5.845], [2.121, 5.219, 12.524], [1.853, 0.997, 5.75], [10.042, 8.258, 11.012], [7.158, 6.476, 11.627], [3.337, 1.625, 11.893], [7.634, 2.167, 15.437], [0.352, 2.159, 12.18], [9.912, 2.078, 5.863], [6.963, 6.157, 5.807], [6.801, 4.119, 10.758], [0.888, 4.571, 9.056], [3.625, 4.202, 5.908], [1.872, 6.428, 7.308], [0.312, 6.941, 11.539], [7.82, 8.615, 9.077], [3.831, 9.314, 10.179], [5.818, 4.656, 9.538], [9.772, 1.109, 12.717], [3.558, 1.579, 7.677], [3.666, 2.724, 5.219], [3.925, 2.93, 12.647], [5.09, 9.75, 9.24], [4.147, 0.252, 12.247], [4.324, 0.111, 5.603], [2.386, 6.914, 5.824], [5.187, 4.408, 6.276], [7.48, 7.823, 7.71], [9.779, 10.172, 13.487], [4.714, 9.126, 6.148], [2.556, 3.998, 7.132], [9.593, 9.066, 12.326], [0.97, 3.384, 14.765], [8.035, 5.135, 11.316], [2.656, 8.636, 12.722], [6.7, 4.818, 6.653], [1.29, 4.928, 7.544], [0.457, 3.447, 13.197], [8.725, 9.915, 8.735], [6.236, 5.643, 23.794], [0.986, 8.397, 22.033], [0.839, 5.758, 19.711], [0.978, 5.67, 21.842], [9.766, 9.782, 20.13], [8.052, 1.724, 18.085], [9.068, 5.082, 12.575], [4.49, 8.399, 22.021], [4.489, 0.424, 21.836], [6.237, 0.393, 23.789], [7.872, 4.306, 18.255], [2.734, 5.645, 23.787], [9.739, 9.517, 22.33], [7.985, 1.68, 23.426], [2.702, 5.004, 20.079], [7.985, 6.929, 23.423], [4.399, 0.606, 19.779], [3.035, 0.783, 16.417], [0.855, 6.817, 14.36], [4.486, 1.682, 23.42], [4.485, 3.148, 22.031], [7.961, 0.42, 19.708], [6.197, 4.441, 20.223], [9.736, 8.082, 23.858], [1.085, 9.974, 18.251], [7.93, 5.714, 19.752], [6.234, 8.084, 23.845], [4.595, 5.716, 19.687], [4.486, 6.934, 23.415], [9.586, 10.21, 16.815], [6.234, 2.834, 23.854], [2.267, 6.06, 16.822], [0.982, 3.145, 22.03], [9.733, 5.64, 23.794], [7.992, 8.394, 22.033], [1.044, 0.873, 19.731], [9.731, 4.264, 22.323], [9.733, 2.832, 23.851], [4.096, 7.237, 18.438], [9.418, 6.957, 19.46], [9.914, 8.644, 18.348], [2.733, 4.265, 22.323], [2.828, 1.78, 19.788], [2.74, 8.084, 23.844], [2.695, 8.671, 18.209], [9.74, 0.392, 23.802], [1.021, 0.295, 16.238], [4.153, 9.374, 15.018], [2.734, 2.833, 23.85], [2.739, 9.517, 22.319], [7.992, 0.418, 21.845], [4.487, 5.669, 21.838], [10.16, 7.173, 16.832], [0.984, 1.681, 23.422], [2.741, 0.393, 23.787], [6.174, 9.8, 20.159], [7.943, 9.195, 18.452], [9.727, 4.451, 20.203], [4.474, 5.927, 16.339], [6.236, 4.266, 22.325], [7.983, 3.141, 22.03], [0.983, 6.931, 23.422], [9.686, 1.813, 20.087], [5.185, 4.451, 15.182], [7.984, 5.668, 21.841], [9.623, 3.046, 18.512], [1.274, 7.569, 19.081], [6.1, 1.831, 19.729], [0.982, 0.422, 21.841], [2.835, 9.68, 20.148], [6.243, 9.517, 22.32], [6.067, 8.512, 18.088], [2.046, 8.775, 16.277], [1.773, 1.406, 12.267], [4.558, 0.148, 15.907], [5.101, 8.092, 12.014], [5.927, 7.211, 16.611], [5.51, 2.357, 17.118], [8.451, 10.202, 14.44], [6.331, 3.196, 18.508], [0.309, 4.818, 17.961], [4.962, 4.666, 18.037], [0.642, 5.853, 16.451], [2.495, 3.862, 14.883], [0.363, 5.723, 12.862], [0.639, 1.913, 17.971], [3.535, 6.752, 14.73], [5.924, 2.752, 15.396], [0.598, 9.882, 14.414], [6.398, 10.133, 16.512], [3.55, 4.575, 13.39], [8.0, 0.426, 16.029], [4.45, 9.869, 18.042], [0.54, 1.97, 15.322], [5.067, 1.322, 14.712], [2.309, 8.05, 14.446], [6.398, 6.966, 19.488]]}, "structure_after_r2SCAN": {"cell_angstrom": [10.5, 10.5, 29.0], "elements": "O O Si O O O O Si O O O Si O O O Si O Si Si O O O O O O O Si O Si Si O O O Si O O Si O Si O Si O O O O Si O O Si O Si O O O O Si O O Si O O Si Si O O Si Si O Si Si O O O O Hf O O O O O O O O O Hf Hf O Hf Hf O O Hf O Hf O O O Hf O Hf Hf O O O O O O Hf Hf O O O Hf Hf O O Hf O Hf O O Hf O O O Hf O O O O Hf Hf O Hf O O O Hf O O O O Hf Hf O O V O O O O Ti O O V O Ti O O Ti O O Ti Ti O O O Ti O", "tags": "1000100110000110010010110010011010101111100110011111001110000100111100112212111222122212111221121121212122212211121212112222122111122211211121211111111111111111111111111", "positions_angstrom": [[6.423, 9.038, 9.798], [10.329, 9.98, 5.367], [3.38, 1.358, 6.07], [6.757, 5.049, 8.264], [0.422, 9.178, 10.005], [6.169, 8.656, 5.567], [4.841, 9.188, 7.749], [3.752, 9.061, 11.779], [4.809, 5.405, 12.556], [3.032, 5.545, 5.142], [8.821, 7.913, 5.443], [7.364, 7.682, 6.11], [7.902, 3.769, 6.295], [8.732, 7.716, 10.027], [3.219, 1.96, 10.31], [0.332, 0.782, 6.186], [10.494, 8.426, 7.476], [4.23, 2.042, 9.055], [10.331, 9.633, 8.565], [9.469, 2.91, 8.291], [9.018, 4.948, 10.037], [4.723, 3.605, 8.891], [5.086, 6.018, 10.074], [5.309, 0.839, 9.329], [10.488, 4.592, 6.587], [1.016, 7.548, 5.176], [10.024, 3.788, 9.543], [3.54, 8.05, 5.804], [9.413, 3.357, 6.731], [5.472, 6.526, 11.593], [-0.25, 4.374, 15.382], [0.295, 0.471, 7.789], [10.341, 2.768, 10.756], [10.304, 8.426, 5.845], [2.006, 5.096, 12.384], [1.853, 0.997, 5.75], [9.962, 8.226, 10.949], [7.1, 6.43, 11.677], [3.136, 1.51, 11.864], [7.333, 1.87, 15.497], [0.185, 2.08, 12.161], [9.912, 2.078, 5.863], [6.963, 6.157, 5.807], [6.757, 4.093, 10.737], [0.871, 4.571, 9.061], [3.625, 4.202, 5.908], [1.872, 6.428, 7.308], [0.212, 6.921, 11.521], [7.792, 8.619, 9.065], [3.779, 9.218, 10.142], [5.804, 4.658, 9.508], [9.5, 1.126, 12.687], [3.558, 1.579, 7.677], [3.666, 2.724, 5.219], [3.663, 2.753, 12.768], [5.056, 9.72, 9.25], [3.928, 0.131, 12.224], [4.324, 0.111, 5.603], [2.386, 6.914, 5.824], [5.187, 4.408, 6.276], [7.48, 7.823, 7.71], [9.393, 10.143, 13.362], [4.714, 9.126, 6.148], [2.556, 3.998, 7.132], [9.37, 9.062, 12.182], [0.869, 3.27, 14.802], [7.976, 5.098, 11.292], [2.481, 8.467, 12.632], [6.7, 4.818, 6.653], [1.29, 4.928, 7.544], [0.436, 3.312, 13.226], [8.722, 9.912, 8.762], [5.64, 5.238, 23.759], [0.39, 7.992, 21.999], [0.282, 5.406, 19.7], [0.381, 5.264, 21.807], [9.222, 9.379, 20.081], [7.453, 1.388, 18.149], [8.987, 4.936, 12.557], [3.894, 7.994, 21.987], [3.892, 0.018, 21.802], [5.64, -0.012, 23.755], [7.328, 3.917, 18.2], [2.137, 5.239, 23.753], [9.142, 9.112, 22.296], [7.388, 1.274, 23.392], [2.116, 4.6, 20.066], [7.389, 6.523, 23.389], [3.758, 0.162, 19.729], [2.67, 0.476, 16.274], [0.636, 6.61, 14.281], [3.89, 1.276, 23.386], [3.888, 2.742, 21.996], [7.364, 0.022, 19.67], [5.636, 4.018, 20.184], [9.14, 7.676, 23.824], [0.577, 9.552, 18.13], [7.371, 5.287, 19.709], [5.638, 7.679, 23.811], [4.012, 5.323, 19.664], [3.889, 6.528, 23.38], [9.044, 9.899, 16.709], [5.637, 2.429, 23.82], [1.915, 6.049, 16.947], [0.386, 2.739, 21.996], [9.137, 5.234, 23.759], [7.396, 7.988, 21.998], [0.502, 0.409, 19.685], [9.135, 3.858, 22.289], [9.136, 2.427, 23.816], [3.553, 7.096, 18.958], [8.84, 6.545, 19.348], [9.336, 8.275, 18.316], [2.136, 3.86, 22.289], [2.235, 1.392, 19.729], [2.143, 7.678, 23.81], [2.127, 8.15, 18.042], [9.143, -0.014, 23.768], [0.605, 0.045, 16.181], [3.809, 9.019, 14.926], [2.137, 2.428, 23.816], [2.143, 9.111, 22.285], [7.395, 0.013, 21.811], [3.891, 5.263, 21.803], [9.681, 6.849, 16.728], [0.388, 1.275, 23.388], [2.144, -0.013, 23.753], [5.571, 9.382, 20.129], [7.381, 8.81, 18.452], [9.186, 4.052, 20.154], [3.888, 5.342, 16.197], [5.64, 3.86, 22.29], [7.386, 2.735, 21.996], [0.386, 6.525, 23.388], [9.13, 1.398, 20.067], [4.964, 4.142, 15.017], [7.387, 5.263, 21.807], [9.068, 2.629, 18.51], [0.662, 7.22, 19.065], [5.453, 1.395, 19.64], [0.385, 0.016, 21.807], [2.17, 9.33, 20.126], [5.646, 9.111, 22.285], [5.446, 8.122, 18.153], [1.632, 8.533, 16.084], [1.555, 1.232, 12.133], [4.179, -0.197, 15.839], [4.969, 8.0, 12.041], [5.055, 6.84, 16.719], [5.06, 2.072, 16.967], [7.989, 10.048, 14.21], [5.786, 2.78, 18.459], [-0.101, 4.509, 17.907], [4.328, 4.3, 17.987], [0.264, 5.604, 16.485], [2.323, 3.943, 15.027], [0.251, 5.624, 12.748], [0.058, 1.493, 17.932], [3.262, 6.388, 14.545], [5.624, 2.416, 15.266], [0.124, 9.853, 14.368], [5.924, 9.747, 16.524], [3.428, 4.518, 13.279], [7.517, 0.033, 15.879], [3.833, 9.489, 17.97], [0.521, 1.853, 15.378], [4.847, 0.919, 14.642], [2.147, 7.792, 14.339], [5.898, 6.529, 19.418]]}, "run_times": ["melt and quench of 2 cells with the learned potential PET-MAD, 64 runs (169 atoms): 1,965 to 6,290 s each on 4 vCPUs (AMD EPYC, Intel Xeon).", "r²SCAN relaxation, 128 runs (169 atoms): 113 to 1,026 s each on 16 vCPUs (AMD EPYC, Intel Xeon).", "HSE06 single point, 4 runs (169 atoms): 698 to 1,092 s each on 16 vCPUs (AMD EPYC, Intel Xeon)."]}